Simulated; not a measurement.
{"material": "amorphous Mg₀.₆Y₀.₄O₁.₂ on 4H-SiC", "family": "amorphous insulators on GaN and silicon carbide", "design": {"channel": "4H-SiC", "host": "Mg", "guest": "Y", "share": 0.4, "nitrogen": 0}, "what": "one periodic stack of amorphous Mg₀.₆Y₀.₄O₁.₂ and 4H-SiC(0001), with two interfaces", "formula": "Mg30Y20C120H24O72Si120", "method": "Quenched from the melt with the learned potential PET-MAD, and partly relaxed in r²SCAN with the channel's inner planes held. The barriers use this stack's line-up, HSE06 edges for the channel, and dielectric-dependent PBE0 edges for the vibrating glass. The channel is two mirrored halves, whose backs are capped with hydrogen and face each other across a gap.", "check_against_measurements": {"summary": "Barriers for holes were compared with 18 photoemission values from three groups, mostly of simple oxides on GaN. A change of insulator within one group's values was 0.63 eV off, against 1.03 eV for predicting no change, but among the metal oxides alone it was hardly better than predicting no change. Barriers for electrons failed the same check (1.6 eV off, no better than no change), and oxynitrides, the interface's own dipole and the other properties are unchecked.", "properties": {"barrier for holes": {"bar": "missed, with an error in a change of 0.63 eV, where 0.5 was allowed and predicting no change gives 1.03", "least_change_taken_as_resolved": "0.65 eV"}}, "failed": {"barrier for electrons": "an error in a change of 1.63 eV, against a bar of 0.50 and 1.60 for predicting no change"}}, "known_limit": "Against 12 measured cases on GaN and SiC, ten of this method's conduction edges were within about 0.8 eV, as often high as low. MgO's was about 3 eV too low, and that of an oxide of Al and Ti 1.5 eV too high. So a change in the barrier for electrons between insulators was no better than predicting none.", "caveats": ["By our own rule, a cell is partly crystallised if its cations' strongest Bragg peak is over half a perfect crystal's. Glassy ones have 0.15 to 0.4 of it, and some lie between.", "The hybrid's gaps of these glasses can miss those of real films by about 2 eV either way. Silica's is 9.9 eV against a measured 8.9 (Afanas'ev and Stesmans, 2000), and MgO's barriers on GaN are 2.3 eV for holes and 0.1 for electrons, against a measured 1.2 and 2.8 (Supardan and colleagues, 2019)."], "why_null": "On GaN, this method put the conduction edge about 3 eV too low for MgO, and 1.5 eV too high for an oxide of Al and Ti, so it gives no barrier for electrons for insulators like those.", "quench_ps": 13.8, "partly_crystallised": false, "strongest_bragg_peak_of_the_cations": 0.253, "barriers_ev": {"electrons": null, "holes": 2.32}, "r2scan_gap_at_one_k_point_ev": 1.526, "largest_force_left_ev_angstrom": 0.1, "structure_from_learned_potential": {"lattice_angstrom": [[9.228, 5.328, 0.0], [-9.228, 5.328, 0.0], [0.0, 0.0, 46.515]], "sites_fractional": [["Si", 0.9991, 0.501, 0.5902], ["Si", 0.1656, 0.8351, 0.5903], ["Si", 0.0025, 0.0047, 0.5884], ["Si", 0.1638, 0.3364, 0.5911], ["Si", 0.334, 0.6698, 0.589], ["Si", 0.3323, 0.1713, 0.59], ["Si", 0.5007, 0.5042, 0.5886], ["Si", 0.6674, 0.8386, 0.5888], ["Si", 0.5014, 0.0036, 0.5903], ["Si", 0.6613, 0.3333, 0.5895], ["Si", 0.8347, 0.6742, 0.5887], ["Si", 0.8317, 0.1699, 0.5899], ["C", 0.1653, 0.6685, 0.5765], ["C", 0.3328, 0.0026, 0.5771], ["C", 0.1677, 0.1717, 0.576], ["C", 0.3317, 0.5016, 0.576], ["C", 0.4998, 0.8371, 0.5757], ["C", 0.4982, 0.3355, 0.5757], ["C", 0.6671, 0.6711, 0.5753], ["C", 0.8347, 0.0047, 0.5758], ["C", 0.666, 0.1694, 0.5759], ["C", 0.8315, 0.5019, 0.5769], ["C", 0.0025, 0.8377, 0.5753], ["C", 0.9982, 0.3356, 0.5763], ["Si", 0.1662, 0.6669, 0.5354], ["Si", 0.333, 0.0003, 0.5357], ["Si", 0.1671, 0.1679, 0.5353], ["Si", 0.3326, 0.4999, 0.5353], ["Si", 0.4999, 0.8341, 0.5351], ["Si", 0.4995, 0.3334, 0.5351], ["Si", 0.6667, 0.6674, 0.5349], ["Si", 0.8335, 0.001, 0.5351], ["Si", 0.6666, 0.167, 0.5352], ["Si", 0.8329, 0.4999, 0.5355], ["Si", 0.0007, 0.8341, 0.5349], ["Si", 0.9997, 0.3336, 0.5354], ["C", 0.1667, 0.5, 0.5216], ["C", 0.3333, 0.8333, 0.5216], ["C", 0.1667, 1.0, 0.5216], ["C", 0.3333, 0.3333, 0.5216], ["C", 0.5, 0.6667, 0.5216], ["C", 0.5, 0.1667, 0.5216], ["C", 0.6667, 0.5, 0.5216], ["C", 0.8333, 0.8333, 0.5216], ["C", 0.6667, 1.0, 0.5216], ["C", 0.8333, 0.3333, 0.5216], ["C", 0.0, 0.6667, 0.5216], ["C", 0.0, 0.1667, 0.5216], ["Si", 0.1667, 0.5, 0.4809], ["Si", 0.3333, 0.8333, 0.4809], ["Si", 0.1667, 1.0, 0.4809], ["Si", 0.3333, 0.3333, 0.4809], ["Si", 0.5, 0.6667, 0.4809], ["Si", 0.5, 0.1667, 0.4809], ["Si", 0.6667, 0.5, 0.4809], ["Si", 0.8333, 0.8333, 0.4809], ["Si", 0.6667, 1.0, 0.4809], ["Si", 0.8333, 0.3333, 0.4809], ["Si", 0.0, 0.6667, 0.4809], ["Si", 0.0, 0.1667, 0.4809], ["C", 0.1667, 0.6667, 0.4673], ["C", 0.3333, 0.0, 0.4673], ["C", 0.1667, 0.1667, 0.4673], ["C", 0.3333, 0.5, 0.4673], ["C", 0.5, 0.8333, 0.4673], ["C", 0.5, 0.3333, 0.4673], ["C", 0.6667, 0.6667, 0.4673], ["C", 0.8333, 0.0, 0.4673], ["C", 0.6667, 0.1667, 0.4673], ["C", 0.8333, 0.5, 0.4673], ["C", 0.0, 0.8333, 0.4673], ["C", 0.0, 0.3333, 0.4673], ["Si", 0.1667, 0.6667, 0.4267], ["Si", 0.3333, 0.0, 0.4267], ["Si", 0.1667, 0.1667, 0.4267], ["Si", 0.3333, 0.5, 0.4267], ["Si", 0.5, 0.8333, 0.4267], ["Si", 0.5, 0.3333, 0.4267], ["Si", 0.6667, 0.6667, 0.4267], ["Si", 0.8333, 0.0, 0.4267], ["Si", 0.6667, 0.1667, 0.4267], ["Si", 0.8333, 0.5, 0.4267], ["Si", 0.0, 0.8333, 0.4267], ["Si", 0.0, 0.3333, 0.4267], ["C", 1.0, 0.5, 0.4133], ["C", 0.1667, 0.8333, 0.4133], ["C", 0.0, 0.0, 0.4133], ["C", 0.1667, 0.3333, 0.4133], ["C", 0.3333, 0.6667, 0.4133], ["C", 0.3333, 0.1667, 0.4133], ["C", 0.5, 0.5, 0.4133], ["C", 0.6667, 0.8333, 0.4133], ["C", 0.5, 1.0, 0.4133], ["C", 0.6667, 0.3333, 0.4133], ["C", 0.8333, 0.6667, 0.4133], ["C", 0.8333, 0.1667, 0.4133], ["Si", 1.0, 0.5, 0.3726], ["Si", 0.1667, 0.8333, 0.3726], ["Si", 0.0, 0.0, 0.3726], ["Si", 0.1667, 0.3333, 0.3726], ["Si", 0.3333, 0.6667, 0.3726], ["Si", 0.3333, 0.1667, 0.3726], ["Si", 0.5, 0.5, 0.3726], ["Si", 0.6667, 0.8333, 0.3726], ["Si", 0.5, 1.0, 0.3726], ["Si", 0.6667, 0.3333, 0.3726], ["Si", 0.8333, 0.6667, 0.3726], ["Si", 0.8333, 0.1667, 0.3726], ["C", 0.1667, 0.6667, 0.3591], ["C", 0.3333, 0.0, 0.3591], ["C", 0.1667, 0.1667, 0.3591], ["C", 0.3333, 0.5, 0.3591], ["C", 0.5, 0.8333, 0.3591], ["C", 0.5, 0.3333, 0.3591], ["C", 0.6667, 0.6667, 0.3591], ["C", 0.8333, 0.0, 0.3591], ["C", 0.6667, 0.1667, 0.3591], ["C", 0.8333, 0.5, 0.3591], ["C", 0.0, 0.8333, 0.3591], ["C", 0.0, 0.3333, 0.3591], ["H", 0.1667, 0.6667, 0.3361], ["H", 0.3333, 0.0, 0.3361], ["H", 0.1667, 0.1667, 0.3361], ["H", 0.3333, 0.5, 0.3361], ["H", 0.5, 0.8333, 0.3361], ["H", 0.5, 0.3333, 0.3361], ["H", 0.6667, 0.6667, 0.3361], ["H", 0.8333, 0.0, 0.3361], ["H", 0.6667, 0.1667, 0.3361], ["H", 0.8333, 0.5, 0.3361], ["H", 0.0, 0.8333, 0.3361], ["H", 0.0, 0.3333, 0.3361], ["Si", 0.0034, 0.506, 0.9985], ["Si", 0.174, 0.8458, 0.9998], ["Si", 0.0005, 0.0018, 0.9984], ["Si", 0.1676, 0.3399, 0.0001], ["Si", 0.3346, 0.6705, 0.999], ["Si", 0.3362, 0.1717, 0.0079], ["Si", 0.4985, 0.5038, 0.9988], ["Si", 0.6704, 0.8366, 0.9986], ["Si", 0.5087, 0.0099, 0.0011], ["Si", 0.6752, 0.3371, 0.9987], ["Si", 0.8367, 0.6704, 0.0], ["Si", 0.8395, 0.1713, 0.9991], ["C", 0.1695, 0.6736, 0.0123], ["C", 0.3396, 0.0068, 0.0148], ["C", 0.1674, 0.17, 0.0131], ["C", 0.3352, 0.5046, 0.0134], ["C", 0.5026, 0.8372, 0.0127], ["C", 0.5058, 0.3388, 0.0124], ["C", 0.6672, 0.6684, 0.0128], ["C", 0.8356, 0.0026, 0.013], ["C", 0.6739, 0.1735, 0.0137], ["C", 0.8366, 0.5036, 0.0132], ["C", 0.0035, 0.8379, 0.0131], ["C", 0.0026, 0.3393, 0.0136], ["Si", 0.1667, 0.6673, 0.0535], ["Si", 0.3341, 0.0002, 0.0554], ["Si", 0.1656, 0.1668, 0.0547], ["Si", 0.3338, 0.5016, 0.0539], ["Si", 0.5008, 0.8336, 0.0537], ["Si", 0.5021, 0.3351, 0.0545], ["Si", 0.6665, 0.6673, 0.0537], ["Si", 0.8333, 0.0, 0.0536], ["Si", 0.6688, 0.1682, 0.0541], ["Si", 0.8343, 0.5003, 0.0538], ["Si", 1.0, 0.8337, 0.0538], ["Si", 0.0001, 0.3348, 0.0539], ["C", 0.1667, 0.5, 0.0675], ["C", 0.3333, 0.8333, 0.0675], ["C", 0.1667, 1.0, 0.0675], ["C", 0.3333, 0.3333, 0.0675], ["C", 0.5, 0.6667, 0.0675], ["C", 0.5, 0.1667, 0.0675], ["C", 0.6667, 0.5, 0.0675], ["C", 0.8333, 0.8333, 0.0675], ["C", 0.6667, 1.0, 0.0675], ["C", 0.8333, 0.3333, 0.0675], ["C", 0.0, 0.6667, 0.0675], ["C", 0.0, 0.1667, 0.0675], ["Si", 0.1667, 0.5, 0.1083], ["Si", 0.3333, 0.8333, 0.1083], ["Si", 0.1667, 1.0, 0.1083], ["Si", 0.3333, 0.3333, 0.1083], ["Si", 0.5, 0.6667, 0.1083], ["Si", 0.5, 0.1667, 0.1083], ["Si", 0.6667, 0.5, 0.1083], ["Si", 0.8333, 0.8333, 0.1083], ["Si", 0.6667, 1.0, 0.1083], ["Si", 0.8333, 0.3333, 0.1083], ["Si", 0.0, 0.6667, 0.1083], ["Si", 0.0, 0.1667, 0.1083], ["C", 0.1667, 0.6667, 0.1218], ["C", 0.3333, 0.0, 0.1218], ["C", 0.1667, 0.1667, 0.1218], ["C", 0.3333, 0.5, 0.1218], ["C", 0.5, 0.8333, 0.1218], ["C", 0.5, 0.3333, 0.1218], ["C", 0.6667, 0.6667, 0.1218], ["C", 0.8333, 0.0, 0.1218], ["C", 0.6667, 0.1667, 0.1218], ["C", 0.8333, 0.5, 0.1218], ["C", 0.0, 0.8333, 0.1218], ["C", 0.0, 0.3333, 0.1218], ["Si", 0.1667, 0.6667, 0.1624], ["Si", 0.3333, 0.0, 0.1624], ["Si", 0.1667, 0.1667, 0.1624], ["Si", 0.3333, 0.5, 0.1624], ["Si", 0.5, 0.8333, 0.1624], ["Si", 0.5, 0.3333, 0.1624], ["Si", 0.6667, 0.6667, 0.1624], ["Si", 0.8333, 0.0, 0.1624], ["Si", 0.6667, 0.1667, 0.1624], ["Si", 0.8333, 0.5, 0.1624], ["Si", 0.0, 0.8333, 0.1624], ["Si", 0.0, 0.3333, 0.1624], ["C", 1.0, 0.5, 0.1758], ["C", 0.1667, 0.8333, 0.1758], ["C", 0.0, 0.0, 0.1758], ["C", 0.1667, 0.3333, 0.1758], ["C", 0.3333, 0.6667, 0.1758], ["C", 0.3333, 0.1667, 0.1758], ["C", 0.5, 0.5, 0.1758], ["C", 0.6667, 0.8333, 0.1758], ["C", 0.5, 1.0, 0.1758], ["C", 0.6667, 0.3333, 0.1758], ["C", 0.8333, 0.6667, 0.1758], ["C", 0.8333, 0.1667, 0.1758], ["Si", 1.0, 0.5, 0.2165], ["Si", 0.1667, 0.8333, 0.2165], ["Si", 0.0, 0.0, 0.2165], ["Si", 0.1667, 0.3333, 0.2165], ["Si", 0.3333, 0.6667, 0.2165], ["Si", 0.3333, 0.1667, 0.2165], ["Si", 0.5, 0.5, 0.2165], ["Si", 0.6667, 0.8333, 0.2165], ["Si", 0.5, 1.0, 0.2165], ["Si", 0.6667, 0.3333, 0.2165], ["Si", 0.8333, 0.6667, 0.2165], ["Si", 0.8333, 0.1667, 0.2165], ["C", 0.1667, 0.6667, 0.2301], ["C", 0.3333, 0.0, 0.2301], ["C", 0.1667, 0.1667, 0.2301], ["C", 0.3333, 0.5, 0.2301], ["C", 0.5, 0.8333, 0.2301], ["C", 0.5, 0.3333, 0.2301], ["C", 0.6667, 0.6667, 0.2301], ["C", 0.8333, 0.0, 0.2301], ["C", 0.6667, 0.1667, 0.2301], ["C", 0.8333, 0.5, 0.2301], ["C", 0.0, 0.8333, 0.2301], ["C", 0.0, 0.3333, 0.2301], ["H", 0.1667, 0.6667, 0.2531], ["H", 0.3333, 0.0, 0.2531], ["H", 0.1667, 0.1667, 0.2531], ["H", 0.3333, 0.5, 0.2531], ["H", 0.5, 0.8333, 0.2531], ["H", 0.5, 0.3333, 0.2531], ["H", 0.6667, 0.6667, 0.2531], ["H", 0.8333, 0.0, 0.2531], ["H", 0.6667, 0.1667, 0.2531], ["H", 0.8333, 0.5, 0.2531], ["H", 0.0, 0.8333, 0.2531], ["H", 0.0, 0.3333, 0.2531], ["Y", 0.4805, 0.5338, 0.8259], ["O", 0.6344, 0.4756, 0.6799], ["O", 0.331, 0.1792, 0.6259], ["Mg", 0.0681, 0.8267, 0.705], ["Mg", 0.8381, 0.1003, 0.8852], ["Mg", 0.677, 0.9064, 0.8409], ["Y", 0.5836, 0.8061, 0.764], ["O", 0.8332, 0.8502, 0.6738], ["O", 0.1301, 0.519, 0.8339], ["O", 0.5637, 0.044, 0.7703], ["Y", 0.1724, 0.452, 0.7644], ["O", 0.1611, 0.6537, 0.8885], ["O", 0.94, 0.747, 0.7892], ["O", 0.7525, 0.9186, 0.7967], ["Y", 0.8142, 0.5115, 0.651], ["O", 0.2029, 0.882, 0.9657], ["O", 0.3739, 0.8718, 0.9204], ["Y", 0.9933, 0.591, 0.8129], ["O", 0.5264, 0.1323, 0.6843], ["O", 0.0449, 0.8303, 0.9121], ["Mg", 0.2926, 0.4566, 0.6932], ["Mg", 0.9295, 0.1136, 0.8036], ["O", 0.0059, 0.0062, 0.6238], ["Mg", 0.0174, 0.9272, 0.7609], ["O", 0.9367, 0.032, 0.9104], ["O", 0.3234, 0.8406, 0.6856], ["Mg", 0.2991, 0.6756, 0.8165], ["Mg", 0.7401, 0.6048, 0.8686], ["O", 0.3777, 0.5756, 0.9005], ["O", 0.6674, 0.8343, 0.9632], ["Mg", 0.0884, 0.7803, 0.8737], ["O", 0.0162, 0.071, 0.7352], ["Y", 0.9194, 0.8639, 0.8269], ["Mg", 0.1479, 0.1723, 0.6498], ["O", 0.1623, 0.8328, 0.6264], ["Mg", 0.6254, 0.3198, 0.7033], ["O", 0.0756, 0.0523, 0.7982], ["O", 0.4889, 0.4918, 0.9636], ["Y", 0.6844, 0.6846, 0.7016], ["O", 0.4652, 0.6394, 0.6822], ["O", 0.4536, 0.2394, 0.7336], ["Y", 0.7676, 0.2537, 0.768], ["Mg", 0.592, 0.3239, 0.8201], ["O", 0.3407, 0.6732, 0.6242], ["O", 0.9701, 0.1458, 0.673], ["O", 0.6802, 0.5831, 0.9091], ["Y", 0.1446, 0.7095, 0.934], ["Mg", 0.2003, 0.7651, 0.7583], ["O", 0.1657, 0.3411, 0.9657], ["O", 0.2829, 0.389, 0.7343], ["O", 0.2016, 0.9339, 0.7388], ["O", 0.6624, 0.8813, 0.7194], ["O", 0.8314, 0.669, 0.965], ["Mg", 0.5075, 0.8555, 0.9475], ["Mg", 0.9575, 0.4735, 0.7061], ["O", 0.9701, 0.2827, 0.7823], ["Mg", 0.4514, 0.4012, 0.7558], ["O", 0.3067, 0.2984, 0.6767], ["O", 0.3789, 0.1813, 0.9136], ["O", 0.9992, 0.4982, 0.626], ["Mg", 0.836, 0.9943, 0.6446], ["Mg", 0.4566, 0.7877, 0.7032], ["Y", 0.8052, 0.585, 0.7579], ["O", 0.9328, 0.2999, 0.906], ["Y", 0.4339, 0.021, 0.7289], ["Mg", 0.6704, 0.1779, 0.6493], ["O", 0.6671, 0.8437, 0.6239], ["Mg", 0.3876, 0.0419, 0.9391], ["O", 0.5085, 0.0155, 0.6255], ["Mg", 0.8769, 0.0086, 0.7044], ["Mg", 0.8493, 0.3333, 0.9417], ["O", 0.1488, 0.3293, 0.6259], ["Mg", 0.0176, 0.1955, 0.9389], ["Y", 0.3425, 0.0108, 0.6551], ["O", 0.4457, 0.1259, 0.825], ["O", 0.6871, 0.723, 0.8439], ["Y", 0.1834, 0.6573, 0.6565], ["O", 0.3349, 0.6684, 0.9633], ["O", 0.1243, 0.4763, 0.6856], ["O", 0.8958, 0.7613, 0.7289], ["O", 0.2956, 0.357, 0.8524], ["O", 0.5805, 0.4272, 0.854], ["O", 0.5065, 0.5118, 0.6236], ["O", 0.4525, 0.3639, 0.7975], ["Mg", 0.6631, 0.5024, 0.9467], ["O", 0.0514, 0.5628, 0.7532], ["O", 0.6109, 0.6026, 0.7497], ["Y", 0.1395, 0.4311, 0.8785], ["O", 0.645, 0.9334, 0.8856], ["O", 0.6855, 0.3455, 0.9633], ["O", 0.9943, 0.6569, 0.6801], ["O", 0.201, 0.3004, 0.9104], ["O", 0.0027, 0.5119, 0.963], ["O", 0.1484, 0.9914, 0.6777], ["Y", 0.8404, 0.8278, 0.932], ["Mg", 0.9856, 0.318, 0.6539], ["O", 0.8474, 0.6893, 0.6235], ["O", 0.7717, 0.4163, 0.797], ["Y", 0.4222, 0.7872, 0.8826], ["O", 0.9993, 0.0076, 0.9638], ["O", 0.8513, 0.1818, 0.9644], ["O", 0.8235, 0.1646, 0.6257], ["O", 0.5136, 0.0218, 0.9666], ["O", 0.8858, 0.069, 0.8451], ["O", 0.6467, 0.3264, 0.6252], ["Y", 0.2675, 0.1631, 0.8247], ["Mg", 0.4306, 0.9629, 0.8063], ["O", 0.9256, 0.6713, 0.8491], ["Y", 0.2218, 0.1625, 0.7152], ["Mg", 0.3182, 0.4871, 0.9415], ["Mg", 0.5087, 0.6759, 0.6415], ["O", 0.2262, 0.7888, 0.7997], ["O", 0.382, 0.7874, 0.7421], ["Y", 0.1495, 0.0701, 0.8987], ["Y", 0.4386, 0.3928, 0.8926], ["Mg", 0.9899, 0.8478, 0.6488], ["O", 0.778, 0.3894, 0.7325], ["Mg", 0.4706, 0.3614, 0.6503], ["O", 0.82, 0.3363, 0.6749], ["O", 0.4662, 0.8301, 0.8343], ["O", 0.3789, 0.5955, 0.7897], ["O", 0.1333, 0.9756, 0.8561]]}, "structure_after_r2scan": {"lattice_angstrom": [[9.228, 5.328, 0.0], [-9.228, 5.328, 0.0], [0.0, 0.0, 46.515]], "sites_fractional": [["Si", 0.9965, 0.4957, 0.5898], ["Si", 0.1636, 0.8297, 0.5901], ["Si", 1.0, 0.9987, 0.5884], ["Si", 0.1613, 0.3308, 0.5909], ["Si", 0.3321, 0.665, 0.5889], ["Si", 0.33, 0.1663, 0.5901], ["Si", 0.4987, 0.4989, 0.5887], ["Si", 0.6644, 0.8327, 0.5888], ["Si", 0.499, 0.9985, 0.5898], ["Si", 0.659, 0.3276, 0.5889], ["Si", 0.8326, 0.6689, 0.5884], ["Si", 0.8295, 0.1638, 0.5895], ["C", 0.1637, 0.664, 0.5764], ["C", 0.3308, 0.9985, 0.577], ["C", 0.1653, 0.1667, 0.5761], ["C", 0.33, 0.4971, 0.5762], ["C", 0.4978, 0.8326, 0.5755], ["C", 0.496, 0.3309, 0.5756], ["C", 0.665, 0.6662, 0.5753], ["C", 0.8325, 0.999, 0.5758], ["C", 0.6644, 0.1646, 0.5757], ["C", 0.8295, 0.4974, 0.5766], ["C", 0.0006, 0.833, 0.5753], ["C", 0.9964, 0.3308, 0.5761], ["Si", 0.166, 0.6661, 0.5354], ["Si", 0.3326, 0.9996, 0.5357], ["Si", 0.1667, 0.1671, 0.5354], ["Si", 0.3323, 0.499, 0.5354], ["Si", 0.4996, 0.8333, 0.5351], ["Si", 0.4989, 0.3326, 0.5351], ["Si", 0.6663, 0.6666, 0.535], ["Si", 0.8332, 0.9999, 0.5351], ["Si", 0.6664, 0.1662, 0.5352], ["Si", 0.8325, 0.4991, 0.5354], ["Si", 0.0005, 0.8334, 0.5349], ["Si", 0.9994, 0.3328, 0.5354], ["C", 0.1667, 0.5, 0.5216], ["C", 0.3333, 0.8333, 0.5216], ["C", 0.1667, 1.0, 0.5216], ["C", 0.3333, 0.3333, 0.5216], ["C", 0.5, 0.6667, 0.5216], ["C", 0.5, 0.1667, 0.5216], ["C", 0.6667, 0.5, 0.5216], ["C", 0.8333, 0.8333, 0.5216], ["C", 0.6667, 1.0, 0.5216], ["C", 0.8333, 0.3333, 0.5216], ["C", 0.0, 0.6667, 0.5216], ["C", 0.0, 0.1667, 0.5216], ["Si", 0.1667, 0.5, 0.4809], ["Si", 0.3333, 0.8333, 0.4809], ["Si", 0.1667, 1.0, 0.4809], ["Si", 0.3333, 0.3333, 0.4809], ["Si", 0.5, 0.6667, 0.4809], ["Si", 0.5, 0.1667, 0.4809], ["Si", 0.6667, 0.5, 0.4809], ["Si", 0.8333, 0.8333, 0.4809], ["Si", 0.6667, 1.0, 0.4809], ["Si", 0.8333, 0.3333, 0.4809], ["Si", 0.0, 0.6667, 0.4809], ["Si", 0.0, 0.1667, 0.4809], ["C", 0.1667, 0.6667, 0.4673], ["C", 0.3333, 0.0, 0.4673], ["C", 0.1667, 0.1667, 0.4673], ["C", 0.3333, 0.5, 0.4673], ["C", 0.5, 0.8333, 0.4673], ["C", 0.5, 0.3333, 0.4673], ["C", 0.6667, 0.6667, 0.4673], ["C", 0.8333, 0.0, 0.4673], ["C", 0.6667, 0.1667, 0.4673], ["C", 0.8333, 0.5, 0.4673], ["C", 0.0, 0.8333, 0.4673], ["C", 0.0, 0.3333, 0.4673], ["Si", 0.1667, 0.6667, 0.4267], ["Si", 0.3333, 0.0, 0.4267], ["Si", 0.1667, 0.1667, 0.4267], ["Si", 0.3333, 0.5, 0.4267], ["Si", 0.5, 0.8333, 0.4267], ["Si", 0.5, 0.3333, 0.4267], ["Si", 0.6667, 0.6667, 0.4267], ["Si", 0.8333, 0.0, 0.4267], ["Si", 0.6667, 0.1667, 0.4267], ["Si", 0.8333, 0.5, 0.4267], ["Si", 0.0, 0.8333, 0.4267], ["Si", 0.0, 0.3333, 0.4267], ["C", 1.0, 0.5, 0.4133], ["C", 0.1667, 0.8333, 0.4133], ["C", 0.0, 0.0, 0.4133], ["C", 0.1667, 0.3333, 0.4133], ["C", 0.3333, 0.6667, 0.4133], ["C", 0.3333, 0.1667, 0.4133], ["C", 0.5, 0.5, 0.4133], ["C", 0.6667, 0.8333, 0.4133], ["C", 0.5, 1.0, 0.4133], ["C", 0.6667, 0.3333, 0.4133], ["C", 0.8333, 0.6667, 0.4133], ["C", 0.8333, 0.1667, 0.4133], ["Si", 1.0, 0.5, 0.3726], ["Si", 0.1667, 0.8333, 0.3726], ["Si", 0.0, 0.0, 0.3726], ["Si", 0.1667, 0.3333, 0.3726], ["Si", 0.3333, 0.6667, 0.3726], ["Si", 0.3333, 0.1667, 0.3726], ["Si", 0.5, 0.5, 0.3726], ["Si", 0.6667, 0.8333, 0.3726], ["Si", 0.5, 1.0, 0.3726], ["Si", 0.6667, 0.3333, 0.3726], ["Si", 0.8333, 0.6667, 0.3726], ["Si", 0.8333, 0.1667, 0.3726], ["C", 0.1667, 0.6667, 0.3591], ["C", 0.3333, 0.0, 0.3591], ["C", 0.1667, 0.1667, 0.3591], ["C", 0.3333, 0.5, 0.3591], ["C", 0.5, 0.8333, 0.3591], ["C", 0.5, 0.3333, 0.3591], ["C", 0.6667, 0.6667, 0.3591], ["C", 0.8333, 0.0, 0.3591], ["C", 0.6667, 0.1667, 0.3591], ["C", 0.8333, 0.5, 0.3591], ["C", 0.0, 0.8333, 0.3591], ["C", 0.0, 0.3333, 0.3591], ["H", 0.1667, 0.6667, 0.3361], ["H", 0.3333, 0.0, 0.3361], ["H", 0.1667, 0.1667, 0.3361], ["H", 0.3333, 0.5, 0.3361], ["H", 0.5, 0.8333, 0.3361], ["H", 0.5, 0.3333, 0.3361], ["H", 0.6667, 0.6667, 0.3361], ["H", 0.8333, 0.0, 0.3361], ["H", 0.6667, 0.1667, 0.3361], ["H", 0.8333, 0.5, 0.3361], ["H", 0.0, 0.8333, 0.3361], ["H", 0.0, 0.3333, 0.3361], ["Si", 0.001, 0.501, 0.9984], ["Si", 0.1713, 0.8412, 0.9994], ["Si", 0.9984, 0.9975, 0.9979], ["Si", 0.1662, 0.3364, 0.9996], ["Si", 0.335, 0.6686, 0.9984], ["Si", 0.3346, 0.1686, 0.0078], ["Si", 0.498, 0.5005, 0.9993], ["Si", 0.6687, 0.8328, 0.9997], ["Si", 0.508, 0.0049, 0.0006], ["Si", 0.6734, 0.332, 0.9989], ["Si", 0.8343, 0.6669, 0.9996], ["Si", 0.8379, 0.1662, 0.9992], ["C", 0.1684, 0.67, 0.0118], ["C", 0.3382, 0.0033, 0.0142], ["C", 0.1658, 0.1669, 0.0128], ["C", 0.3339, 0.5017, 0.0131], ["C", 0.5012, 0.834, 0.013], ["C", 0.5045, 0.3352, 0.0126], ["C", 0.6664, 0.6651, 0.0133], ["C", 0.8352, 0.9994, 0.0133], ["C", 0.6723, 0.1689, 0.0137], ["C", 0.8352, 0.5006, 0.013], ["C", 0.0018, 0.8344, 0.0127], ["C", 0.0013, 0.3355, 0.0134], ["Si", 0.1663, 0.6666, 0.0532], ["Si", 0.334, 0.9999, 0.0551], ["Si", 0.1652, 0.1662, 0.0545], ["Si", 0.3335, 0.5012, 0.0537], ["Si", 0.5004, 0.8331, 0.0537], ["Si", 0.5017, 0.3343, 0.0546], ["Si", 0.6663, 0.6666, 0.0538], ["Si", 0.8334, 0.9995, 0.0536], ["Si", 0.6687, 0.1674, 0.054], ["Si", 0.8341, 0.4998, 0.0536], ["Si", 0.9995, 0.8329, 0.0535], ["Si", 1.0, 0.3342, 0.0537], ["C", 0.1667, 0.5, 0.0675], ["C", 0.3333, 0.8333, 0.0675], ["C", 0.1667, 1.0, 0.0675], ["C", 0.3333, 0.3333, 0.0675], ["C", 0.5, 0.6667, 0.0675], ["C", 0.5, 0.1667, 0.0675], ["C", 0.6667, 0.5, 0.0675], ["C", 0.8333, 0.8333, 0.0675], ["C", 0.6667, 1.0, 0.0675], ["C", 0.8333, 0.3333, 0.0675], ["C", 0.0, 0.6667, 0.0675], ["C", 0.0, 0.1667, 0.0675], ["Si", 0.1667, 0.5, 0.1083], ["Si", 0.3333, 0.8333, 0.1083], ["Si", 0.1667, 1.0, 0.1083], ["Si", 0.3333, 0.3333, 0.1083], ["Si", 0.5, 0.6667, 0.1083], ["Si", 0.5, 0.1667, 0.1083], ["Si", 0.6667, 0.5, 0.1083], ["Si", 0.8333, 0.8333, 0.1083], ["Si", 0.6667, 1.0, 0.1083], ["Si", 0.8333, 0.3333, 0.1083], ["Si", 0.0, 0.6667, 0.1083], ["Si", 0.0, 0.1667, 0.1083], ["C", 0.1667, 0.6667, 0.1218], ["C", 0.3333, 0.0, 0.1218], ["C", 0.1667, 0.1667, 0.1218], ["C", 0.3333, 0.5, 0.1218], ["C", 0.5, 0.8333, 0.1218], ["C", 0.5, 0.3333, 0.1218], ["C", 0.6667, 0.6667, 0.1218], ["C", 0.8333, 0.0, 0.1218], ["C", 0.6667, 0.1667, 0.1218], ["C", 0.8333, 0.5, 0.1218], ["C", 0.0, 0.8333, 0.1218], ["C", 0.0, 0.3333, 0.1218], ["Si", 0.1667, 0.6667, 0.1624], ["Si", 0.3333, 0.0, 0.1624], ["Si", 0.1667, 0.1667, 0.1624], ["Si", 0.3333, 0.5, 0.1624], ["Si", 0.5, 0.8333, 0.1624], ["Si", 0.5, 0.3333, 0.1624], ["Si", 0.6667, 0.6667, 0.1624], ["Si", 0.8333, 0.0, 0.1624], ["Si", 0.6667, 0.1667, 0.1624], ["Si", 0.8333, 0.5, 0.1624], ["Si", 0.0, 0.8333, 0.1624], ["Si", 0.0, 0.3333, 0.1624], ["C", 1.0, 0.5, 0.1758], ["C", 0.1667, 0.8333, 0.1758], ["C", 0.0, 0.0, 0.1758], ["C", 0.1667, 0.3333, 0.1758], ["C", 0.3333, 0.6667, 0.1758], ["C", 0.3333, 0.1667, 0.1758], ["C", 0.5, 0.5, 0.1758], ["C", 0.6667, 0.8333, 0.1758], ["C", 0.5, 1.0, 0.1758], ["C", 0.6667, 0.3333, 0.1758], ["C", 0.8333, 0.6667, 0.1758], ["C", 0.8333, 0.1667, 0.1758], ["Si", 1.0, 0.5, 0.2165], ["Si", 0.1667, 0.8333, 0.2165], ["Si", 0.0, 0.0, 0.2165], ["Si", 0.1667, 0.3333, 0.2165], ["Si", 0.3333, 0.6667, 0.2165], ["Si", 0.3333, 0.1667, 0.2165], ["Si", 0.5, 0.5, 0.2165], ["Si", 0.6667, 0.8333, 0.2165], ["Si", 0.5, 1.0, 0.2165], ["Si", 0.6667, 0.3333, 0.2165], ["Si", 0.8333, 0.6667, 0.2165], ["Si", 0.8333, 0.1667, 0.2165], ["C", 0.1667, 0.6667, 0.2301], ["C", 0.3333, 0.0, 0.2301], ["C", 0.1667, 0.1667, 0.2301], ["C", 0.3333, 0.5, 0.2301], ["C", 0.5, 0.8333, 0.2301], ["C", 0.5, 0.3333, 0.2301], ["C", 0.6667, 0.6667, 0.2301], ["C", 0.8333, 0.0, 0.2301], ["C", 0.6667, 0.1667, 0.2301], ["C", 0.8333, 0.5, 0.2301], ["C", 0.0, 0.8333, 0.2301], ["C", 0.0, 0.3333, 0.2301], ["H", 0.1667, 0.6667, 0.2531], ["H", 0.3333, 0.0, 0.2531], ["H", 0.1667, 0.1667, 0.2531], ["H", 0.3333, 0.5, 0.2531], ["H", 0.5, 0.8333, 0.2531], ["H", 0.5, 0.3333, 0.2531], ["H", 0.6667, 0.6667, 0.2531], ["H", 0.8333, 0.0, 0.2531], ["H", 0.6667, 0.1667, 0.2531], ["H", 0.8333, 0.5, 0.2531], ["H", 0.0, 0.8333, 0.2531], ["H", 0.0, 0.3333, 0.2531], ["Y", 0.4599, 0.4982, 0.8276], ["O", 0.6255, 0.4568, 0.6798], ["O", 0.3269, 0.1706, 0.6261], ["Mg", 0.0547, 0.8078, 0.7055], ["Mg", 0.8089, 0.0622, 0.8882], ["Mg", 0.6593, 0.8658, 0.8342], ["Y", 0.5653, 0.7729, 0.7632], ["O", 0.8256, 0.8307, 0.6739], ["O", 0.1251, 0.4837, 0.8313], ["O", 0.55, 0.0192, 0.7706], ["Y", 0.1594, 0.4202, 0.771], ["O", 0.158, 0.6282, 0.8882], ["O", 0.9273, 0.7175, 0.7899], ["O", 0.7373, 0.8844, 0.795], ["Y", 0.8055, 0.4992, 0.65], ["O", 0.1985, 0.8733, 0.965], ["O", 0.3612, 0.8585, 0.9192], ["Y", 0.9821, 0.557, 0.8121], ["O", 0.5209, 0.1133, 0.6845], ["O", 0.0269, 0.7982, 0.9117], ["Mg", 0.2802, 0.4393, 0.6954], ["Mg", 0.9073, 0.0785, 0.8053], ["O", 0.0018, 0.9961, 0.6239], ["Mg", 0.004, 0.898, 0.7618], ["O", 0.9313, 0.0126, 0.9095], ["O", 0.3193, 0.825, 0.685], ["Mg", 0.2941, 0.6599, 0.8195], ["Mg", 0.7261, 0.5729, 0.8691], ["O", 0.3638, 0.544, 0.9005], ["O", 0.6654, 0.8272, 0.9647], ["Mg", 0.0751, 0.7482, 0.874], ["O", 0.0018, 0.0355, 0.7346], ["Y", 0.9079, 0.8282, 0.8278], ["Mg", 0.1426, 0.1615, 0.6497], ["O", 0.1592, 0.8239, 0.6262], ["Mg", 0.6151, 0.3, 0.7033], ["O", 0.0565, 0.0214, 0.7998], ["O", 0.4888, 0.4857, 0.964], ["Y", 0.6763, 0.6631, 0.702], ["O", 0.4556, 0.6176, 0.6824], ["O", 0.4416, 0.217, 0.7333], ["Y", 0.755, 0.2265, 0.7676], ["Mg", 0.5769, 0.2964, 0.8203], ["O", 0.338, 0.6666, 0.6242], ["O", 0.9615, 0.13, 0.6733], ["O", 0.6625, 0.5548, 0.9089], ["Y", 0.1389, 0.6951, 0.9343], ["Mg", 0.192, 0.7399, 0.7606], ["O", 0.1642, 0.3358, 0.9651], ["O", 0.2629, 0.3648, 0.7368], ["O", 0.1885, 0.9052, 0.7398], ["O", 0.651, 0.858, 0.7191], ["O", 0.8243, 0.6623, 0.9646], ["Mg", 0.5272, 0.8643, 0.9438], ["Mg", 0.9427, 0.4496, 0.7033], ["O", 0.9486, 0.2435, 0.783], ["Mg", 0.4361, 0.3748, 0.7561], ["O", 0.2963, 0.2836, 0.6778], ["O", 0.3684, 0.1564, 0.9143], ["O", 0.9936, 0.4896, 0.6255], ["Mg", 0.8312, 0.9809, 0.6445], ["Mg", 0.4469, 0.7668, 0.703], ["Y", 0.7894, 0.5556, 0.7588], ["O", 0.9159, 0.2745, 0.9057], ["Y", 0.4195, 0.9962, 0.7288], ["Mg", 0.6646, 0.1652, 0.6484], ["O", 0.6622, 0.8341, 0.6238], ["Mg", 0.377, 0.0221, 0.9404], ["O", 0.5037, 0.007, 0.625], ["Mg", 0.8647, 0.9872, 0.704], ["Mg", 0.8431, 0.3192, 0.9421], ["O", 0.1447, 0.3197, 0.6258], ["Mg", 0.014, 0.1788, 0.9393], ["Y", 0.3384, 0.9981, 0.6548], ["O", 0.4329, 0.1005, 0.8262], ["O", 0.6713, 0.6923, 0.8439], ["Y", 0.1763, 0.6423, 0.6561], ["O", 0.3375, 0.6664, 0.9627], ["O", 0.1152, 0.46, 0.685], ["O", 0.8828, 0.7271, 0.7295], ["O", 0.2775, 0.3209, 0.8529], ["O", 0.5649, 0.3975, 0.8542], ["O", 0.5045, 0.5038, 0.6238], ["O", 0.4301, 0.3335, 0.7978], ["Mg", 0.6604, 0.4912, 0.9472], ["O", 0.0424, 0.5356, 0.7629], ["O", 0.5961, 0.5743, 0.7493], ["Y", 0.1272, 0.3996, 0.8794], ["O", 0.6327, 0.8831, 0.9058], ["O", 0.681, 0.3352, 0.9634], ["O", 0.9869, 0.6409, 0.6796], ["O", 0.1873, 0.2698, 0.9098], ["O", 0.9975, 0.5008, 0.9628], ["O", 0.1433, 0.9751, 0.6782], ["Y", 0.8102, 0.8124, 0.9313], ["Mg", 0.9788, 0.3032, 0.6533], ["O", 0.8445, 0.6806, 0.6232], ["O", 0.7544, 0.3848, 0.797], ["Y", 0.4184, 0.7606, 0.8859], ["O", 0.9965, 0.0009, 0.9632], ["O", 0.8481, 0.1708, 0.9645], ["O", 0.8205, 0.1543, 0.6251], ["O", 0.513, 0.0129, 0.966], ["O", 0.8412, 0.0318, 0.8465], ["O", 0.6429, 0.3156, 0.6245], ["Y", 0.2511, 0.1301, 0.8261], ["Mg", 0.4229, 0.9426, 0.8073], ["O", 0.9121, 0.6376, 0.8493], ["Y", 0.2091, 0.1428, 0.7156], ["Mg", 0.323, 0.4867, 0.9432], ["Mg", 0.504, 0.6663, 0.6418], ["O", 0.2226, 0.772, 0.8018], ["O", 0.3686, 0.7616, 0.7417], ["Y", 0.1371, 0.0372, 0.9005], ["Y", 0.4241, 0.3628, 0.8939], ["Mg", 0.987, 0.8361, 0.6487], ["O", 0.7749, 0.3689, 0.732], ["Mg", 0.4595, 0.3524, 0.6509], ["O", 0.8122, 0.3211, 0.6732], ["O", 0.4595, 0.8151, 0.8386], ["O", 0.3787, 0.5846, 0.7921], ["O", 0.1155, 0.9445, 0.8567]]}, "definitions": "The barrier for holes is the channel's valence edge less the insulator's, and that for electrons is the insulator's conduction edge less the channel's. By our own rule, the glass's valence edge passes over one filled level for every 20 anions, which in oxides usually puts it 0.2 to 0.7 eV under the highest, and with nitrogen can put it further. Its conduction edge passes over up to as many empty levels that are spread over fewer than ten atoms.", "run_times": ["r²SCAN and HSE06 on the channel's crystal (8 atoms): 8 s on 16 vCPUs (Intel Xeon).", "melt, quench and vibrations of the glass with PET-MAD, 6 runs (110 atoms): 3,032 to 3,095 s each on 4 vCPUs (AMD EPYC).", "r²SCAN relaxation of the glass in the DFT code, 6 runs (110 atoms): 83 to 278 s each on 16 vCPUs (AMD EPYC, Intel Xeon).", "levels of the glass in the DFT code, once with HSE06 and twice with dielectric-dependent PBE0, 6 runs (110 atoms): 227 to 669 s each on 16 vCPUs (AMD EPYC, Intel Xeon).", "melt and quench of the insulator on the channel with PET-MAD, 10 runs (290 atoms): 727 to 2,215 s each on 16 vCPUs (AMD EPYC, Intel Xeon).", "r²SCAN relaxation of the stack in the DFT code, 10 runs (386 atoms): 258 to 1,148 s each on 16 vCPUs (AMD EPYC, Intel Xeon)."]}